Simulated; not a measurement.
{"formula": "Pb2AcFeO6", "space_group": "R3", "property": "magnetic ground state among collinear orders", "method": {"name": "r²SCAN+U (U = 2.5 eV on Fe)", "program": "dft", "known_error": "On oxides and halides with a U in our tests, it told rightly whether a magnet has a net moment or is an antiferromagnet in 158 of 184, missed measured ordered moments by 0.3 μB on average, and gave an order to 10 of 11 that really have none."}, "notes": ["The moments are spins alone, and a site's is that within a sphere whose radius is about 0.4 of its atom's shortest bond.", "A label such as O1 counts that element's sites, in the structure's order.", "The values with spin–orbit coupling rest on a further run, with no atom moved and the spins started along c. All the others leave it out.", "In our tests on oxides, the gap in r²SCAN with a U missed measured ones by 0.5 eV on average, and was about as often too wide as too narrow.", "The nearest spins form triangles, whose three spins can't all be opposed. So a non-collinear order, which this search leaves out, may be lower."], "caution": "Some of these results are doubtful; see the notes after them.", "values": {"magnetic_order": "antiferromagnetic", "kind_of_order_is_decided_in_this_method": true, "net_moment_μB_per_formula_unit": 0.0, "site_moments_μB": {"Fe": [4.02, -4.02], "O1": [0.08, -0.08], "O2": [0.1, -0.1]}, "with_spin_orbit": {"sizes_of_spin_moments_μB": {"Fe": 4.01}}, "without_it_on_the_same_k_points": {"sizes_of_spin_moments_μB": {"Fe": 4.02}}, "list_of_orders": [{"order": "the ground state's order (spins opposed in 2/3 of the Fe–Fe pairs at 5.71 Å and 1/3 at 6.34 Å)", "energy_meV_per_magnetic_atom": -3.0}, {"order": "spins opposed in 2/3 of the Fe–Fe pairs at 5.71 Å and 2/3 at 6.34 Å", "energy_meV_per_magnetic_atom": -2.2}, {"order": "spins opposed in none of the Fe–Fe pairs at 5.71 Å and all at 6.34 Å", "energy_meV_per_magnetic_atom": -1.6}, {"order": "parallel spins", "energy_meV_per_magnetic_atom": 0}]}, "structure": {"cell": {"a": 5.71, "c": 16.256}, "sites": [["Pb", "3a", 0, 0, 0], ["Pb", "3a", 0, 0, 0.4696], ["Fe", "3a", 0, 0, 0.6893], ["Ac", "3a", 0, 0, 0.2113], ["O", "9b", 0.0385, 0.7364, 0.6056], ["O", "9b", 0.0669, 0.3346, 0.7532]], "relaxed_in": "r²SCAN+U (U = 2.5 eV on Fe)", "starting_structure": "a calculated one from the Alexandria database"}, "ground_state": {"method": "r²SCAN+U", "program": "dft", "energy_above_hull_meV_per_atom": 163}, "notes_on_the_results": {"notes": ["By their coarse meshes of k-points, the list's energies can be several meV off.", "Spins are opposed in 2/3 of the Fe–Fe pairs at 5.71 Å and in 1/3 at 6.34 Å. The spins form alternating (101) layers, 4.7 Å apart.", "This is the lowest state found from five collinear starts. The list's distances and energies, per Fe, are from rougher runs with fewer k-points, on the structure relaxed from parallel spins. With the full k-points, and relaxed only where that promised a gain, this state lies 3.0 meV per Fe below parallel spins. Relaxing this order promised next to no gain, so its structure is the one to which the parallel start relaxed. The list leaves out the state without moments, which lies at +2817."]}}